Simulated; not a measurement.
{"formula": "C12H8Br2FeN4", "space_group": "Pnnm", "property": "refractive index and optical absorption", "method": {"name": "r²SCAN+rVV10 by independent particles, moved to HSE06's gap, without excitons, local fields, phonons or spin–orbit coupling", "program": "dft", "known_error": "We have no test on magnets, and in our tests on 54 other crystals with direct gaps over 1.2 eV, it missed the refractive index measured below the gap by 3% on average."}, "notes": ["The onsets share the error of HSE06's gap. In our tests on 44 magnetic insulators of 3d metals, HSE06 missed the measured gap, mostly an edge of absorption, by 0.7 eV on average, and was usually too wide.", "The remaining notes are on the crystal's structure and ground state.", "Without a U, the gap in r²SCAN+rVV10 of a compound with moments on an open d shell can be several times too narrow.", "r²SCAN+rVV10 can choose the wrong magnetic order, or give one to a crystal that really has none."], "caution": "Some of these results are doubtful; see the notes after them.", "structure": {"cell": {"a": 6.915, "b": 26.867, "c": 3.685}, "sites": [["Fe", "2a", 0, 0, 0], ["C", "4g", -0.0527, 0.2004, 0], ["C", "4g", 0.0142, 0.1125, 0], ["C", "4g", 0.0854, 0.1611, 0], ["C", "4g", 0.2853, 0.1689, 0], ["C", "4g", 0.3211, 0.0801, 0], ["C", "4g", 0.4027, 0.1272, 0], ["N", "4g", 0.1747, 0.7702, 0], ["N", "4g", 0.1289, 0.0726, 0], ["H", "4g", 0.1397, 0.8945, 0], ["H", "4g", 0.3438, 0.2062, 0], ["H", "4g", 0.4108, 0.047, 0], ["H", "4g", 0.4416, 0.869, 0], ["Br", "4g", 0.2561, 0.4711, 0]], "relaxed_in": "r²SCAN+rVV10", "starting_structure": "a measured one from the Crystallography Open Database"}, "values": {"refractive_index_at_long_wavelengths": 1.83, "electronic_permittivity": 3.34, "refractive_index_at_589_nm": 1.92, "refractive_index_at_589_nm_by_polarisation": {"along a": 1.96, "along b": 2.11, "along c": 1.64}, "birefringence_at_long_wavelengths": 0.36, "birefringence_at_589_nm": 0.471, "abbe_number": null, "onset_of_direct_absorption_at_1_per_μm_eV": 2.64, "onset_above_band_gap_eV": 0.07, "onset_of_direct_absorption_at_10_per_μm_eV": 2.7, "direct_absorption_at_589_nm_per_μm": 0, "efficiency_of_an_ideal_solar_cell_0.5_μm_thick_by_direct_absorption_percent": 9.7}, "ground_state": {"method": "r²SCAN+rVV10", "program": "dft", "energy_above_hull_meV_per_atom": 290, "magnetic_order": "antiferromagnetic"}, "notes_on_the_results": {"notes": ["Every transition is moved up by 1.49 eV, which makes the least direct gap 2.58 eV, as in HSE06. That is also its band gap, to within 0.02 eV.", "The transition across r²SCAN+rVV10's least direct gap is forbidden or nearly so: its Kane energy 2|p|²/m is under 0.01 eV. The first transition at that point whose mean Kane energy is 1 eV or more lies 2.16 eV higher.", "Some polarisation reaches 1 per μm at 2.63 eV, and at 3.00 eV all of them do, a spread of 0.37 eV. By axis, it is first reached at 2.64 eV along a, 2.63 eV along b and 3.00 eV along c.", "Up to 10 eV, the mean ε₂, smoothed, has peaks of 1.1 at 2.8 eV, 6.4 at 6.1 eV, 3.0 at 7.5 eV and 2.2 at 9.1 eV.", "The mean index rises by 0.1671 from 656 to 486 nm, for an Abbe number of 5.5, which doesn't count, since the crystal absorbs at or near those wavelengths.", "Sunlight (AM1.5G) offers 5.4 mA/cm² above the band gap of 2.57 eV, of which a film 500 nm thick on a mirror, with no reflection at its front, absorbs 4.7. With only the radiative loss of a perfect absorber with that gap, a film's efficiency would be 9.7%. That is as uncertain as the absorption near the edge.", "The shift exceeds the gap that it corrects, so the strength of the absorption near the edge is uncertain. Where that absorption is strong, the index is uncertain too, even at long wavelengths. In a magnet one shift for all transitions is crude, and those within an ion's own shell, which colour many such crystals, are missing. Local fields would lower the index and the absorption most for light polarised perpendicular to its chains.", "The remaining notes are on the crystal's structure and ground state.", "The crystal's relaxation moved far from the starting structure.", "Its volume ends 7% smaller than in the measured structure from which it began. The calculation leaves out thermal and zero-point expansion."]}, "run_times": {"this_property": ["HSE06 single point with band energies (108 atoms, 9 k-points, bands at 2 k-points, spin-polarised): 2.7 min on 32 vCPUs (AMD EPYC).", "r²SCAN+rVV10 single point with independent-particle optics (108 atoms, 30 k-points, 321 empty bands, spin-polarised): 1.7 h on 32 vCPUs (AMD EPYC).", "r²SCAN+rVV10 single point with independent-particle optics (108 atoms, 30 k-points, 1 k-point for the optics, 154 empty bands, spin-polarised): 4.5 min on 16 vCPUs (AMD EPYC).", "Together these used 58 vCPU-hours."]}}